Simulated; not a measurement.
{"formula": "SrHfS3", "space_group": "Pnma", "property": "effective masses", "method": {"name": "r²SCAN without spin–orbit coupling or phonons, as the bare bands' conductivity masses, averaged over each edge's carriers at 300 K", "program": "The DFT code and BoltzTraP2 26.3.1", "known_error": "In our tests against HSE06 with spin–orbit coupling, r²SCAN's mean masses were 8% off for the electrons of 12 semiconductors and 13% off for the holes of nine, which were mostly too light."}, "notes": ["A carrier's mass is the harmonic mean over directions.", "The distance to the next band is the least at one k-point, among the states within 0.1 eV of the edge.", "The remaining notes are on the crystal's structure and ground state.", "The gap in r²SCAN is typically 20 to 30% too narrow, by our tests.", "With spin–orbit coupling a gap in r²SCAN is usually too narrow, so it needn't be nearer the real one than the gap without."], "caution": "The crystal's structure or ground state is in some doubt; see the notes after the results.", "structure": {"cell": {"a": 7.088, "b": 9.746, "c": 6.741}, "sites": [["Sr", "4c", 0.0768, 0.25, 0.4768], ["Hf", "4a", 0, 0, 0], ["S", "4c", 0.4823, 0.25, 0.5941], ["S", "8d", 0.1981, 0.548, 0.694]], "relaxed_in": "r²SCAN", "starting_structure": "a calculated one from the Materials Project"}, "values": {"electron_mass_mₑ": 0.46, "electron_masses_by_direction_mₑ": {"along b": 0.35, "along a": 0.51, "along c": 0.58}, "electron_density_of_states_mass_mₑ": 1.0, "effective_density_of_conduction_states_at_300_K_per_cm3": 2.6e+19, "conduction_bottom_at": "Γ", "distance_to_the_next_conduction_band_eV": 0.0, "hole_mass_mₑ": 0.68, "hole_masses_by_direction_mₑ": {"along b": 0.5, "along c": 0.76, "along a": 0.88}, "hole_density_of_states_mass_mₑ": 0.81, "effective_density_of_valence_states_at_300_K_per_cm3": 1.8e+19, "valence_top_at": "Γ", "distance_to_the_next_valence_band_eV": 0.0}, "ground_state": {"method": "r²SCAN", "program": "dft", "energy_above_hull_meV_per_atom": 7, "magnetic_order": "none"}, "notes_on_the_results": {"notes": ["The remaining notes are on the crystal's structure and ground state.", "The crystal lies 7 meV per atom above another structure of this formula, one from OQMD in space group Pnma too but with its atoms arranged differently."]}, "run_times": {"this_property": ["r²SCAN single point with band energies, 6 runs (20 atoms, 24 k-points): from 11 s (bands at 30 k-points) to 58 s (bands at 320 k-points) on 16 vCPUs (AMD EPYC), summing to 2.9 min.", "BoltzTraP2, band interpolation and Boltzmann transport (20 atoms, 10 bands, 671 irreducible k-points): 12 s on 4 vCPUs (AMD EPYC).", "Together these used 47 vCPU-minutes."]}}